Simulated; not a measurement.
{"material": "amorphous SiO₂/largely crystalline HfO₂ with an oxide layer of 50% V and 50% Y, at 3.6×10¹⁴ cations/cm²", "family": "thinner and thicker dipole layers between amorphous silica and largely crystalline hafnia", "design": {"dopant": "V", "codopant": "Y", "share": 50, "cations": 4}, "added_cations_1e14_per_cm2": {"V": 1.81, "Y": 1.81}, "method": "Learned potentials made this structure. NEP89 quenched the two films, and PET-MAD relaxed them, and then, with every mass set to 25 u, melted the middle of the stack at 5000 K, held it at 3200 K for 4.5 ps, cooled it to 1400 K in 9 ps and then to 100 K, and relaxed it. r²SCAN at 500 eV (PAW, Γ point, dipole correction) then relaxed it for up to 12 steps, towards 0.12 eV/Å. Atoms tagged 0 stayed where the potentials put them, and those tagged 2 moved as one body. The undoped stacks' and crystalline oxides' values were calculated beforehand in the DFT code, with the same PAW files. A threshold shift is the vacuum step of a blank, which is the same stack with a layer of HfO₂, less this stack's. The blank's layer has as many cations as this one. What HSE06 adds to the blank is taken from a blank with eight. No cell was tested for whether bonds still join the silica to the hafnia.", "check_against_measurements": "At this dose the method failed its check. With La, Al and Y, mean shifts from the blank were 0.165 V off, where predicting no shift gives 0.166, though the three came out in the measured order. From the stack with no layer, which wasn't the check's zero, they were 0.05 V off. The measured values were interpolated or scaled from other doses, and the other elements and quantities are unchecked at this one. No measured shift was compared for V. Measured with Y alone, in other stacks: −0.14 V for 0.1 nm of its oxide, and −0.22 V for 0.7 nm (Zheng et al., IEEE Transactions on Electron Devices, 2022).", "limits": "There is no silicon channel, gate metal or fixed charge, and the layer was put at the interface by hand. The potentials have no explicit long-range electrostatics. PET-MAD's energies favour large dipoles more than r²SCAN's do, so it probably exaggerates differences between layers. The slab's free faces can set its gap. The melt's height is fixed by an assumed volume for each oxide, which the added thickness mostly repeats.", "note": "This is one small glass. Its step scatters from glass to glass by 0.6 to 1.2 V, depending on the layer, so only the mean of many is a prediction. A state's shares are as the DFT code divides it among the atoms, and another division would give other shares.", "zero_of_the_shifts": "The blank only adds HfO₂ to HfO₂, which should shift nothing, yet its vacuum step lies 0.21 ± 0.05 V from that of the stack with no layer, for an unknown cause. So the zero of these shifts is unsure by about that much, and those from the blank were mostly more negative than the measured ones. This layer's mean shift is negative from the blank and positive from the stack with no layer, so the calculation doesn't show which way it moves a threshold.", "threshold_shift_of_all_cells_V": {"mean": -0.202, "standard_error": 0.075, "cells": 128, "mean_from_the_stack_with_no_layer": 0.011}, "r2SCAN": {"vacuum_step_hafnia_less_silica_eV": -1.571, "slab_gap_eV": 2.489, "highest_filled_state_shares": {"O": 0.95, "Si": 0.0, "Hf": 0.05, "Y": 0.0, "V": 0.0}, "lowest_empty_state_shares": {"O": 0.29, "Si": 0.01, "Hf": 0.02, "Y": 0.0, "V": 0.69}, "threshold_shift_V": -0.041, "largest_force_left_eV_per_angstrom": 0.108, "dopants": {"V": {"effective_coordination_number": 3.75, "oxygen_bond_angstrom": 1.711, "share_of_its_oxygens_on_Si": 0.25, "share_of_its_oxygens_on_Hf": 0.38}, "Y": {"effective_coordination_number": 4.93, "oxygen_bond_angstrom": 2.244, "share_of_its_oxygens_on_Si": 0.36, "share_of_its_oxygens_on_Hf": 0.55}}, "Si_O_Si_bridges": 43, "oxygens_on_one_Si": 10, "O_O_bonds": 0}, "structure_from_the_learned_potentials": {"cell_angstrom": [10.5, 10.5, 28.0], "elements": "O O O O O O Si O O O O Si O Si O O O O O O Si Si O O O Si O O Si Si O O Si O O O Si Si O O O Si O Si O Si O O O O O Si Si Si O O Si Si O Si O Si O Si O O O Si O O O Si O Hf Hf O O Hf O Hf Hf O O Hf O O Hf O O O O O Hf Hf Hf O O O O O O Hf O Hf O O O Hf O Hf O Hf Hf Hf O O Hf O O O O O O Hf O O O O O O O O Hf O O O Hf Hf O O Hf Hf O O O O Y O O V V Y O O O O", "tags": "011100101001001010101011100101000010110010110100011001110010010011011101122211221122222221111111222122221222111221111121211112221121122121222111111111111111", "positions_angstrom": [[5.513, 0.102, 5.555], [9.416, 0.78, 9.879], [0.319, 6.357, 12.052], [6.393, 7.117, 10.212], [1.048, 9.253, 6.318], [4.401, 6.578, 8.443], [4.332, 3.359, 9.683], [0.268, 1.223, 5.514], [6.691, 0.302, 9.947], [9.171, 1.807, 7.5], [7.974, 6.078, 5.386], [3.798, 0.896, 11.507], [6.774, 4.021, 6.364], [9.333, 6.546, 8.127], [7.796, 0.421, 12.239], [2.059, 8.61, 8.632], [9.208, 6.381, 14.888], [5.366, 3.629, 8.445], [9.369, 6.276, 9.753], [2.837, 3.448, 9.005], [5.153, 7.665, 9.351], [8.251, 4.642, 6.164], [4.49, 4.449, 10.864], [8.246, 6.54, 11.991], [3.688, 4.539, 13.575], [6.03, 10.327, 8.569], [4.247, 4.987, 6.401], [8.373, 8.925, 10.602], [10.263, 1.562, 8.652], [2.599, 9.017, 10.103], [8.074, 7.434, 7.572], [4.642, 2.486, 6.146], [9.298, 1.867, 5.88], [9.106, 3.44, 5.442], [0.021, 2.135, 13.427], [2.879, 0.58, 6.054], [8.152, 0.067, 10.679], [1.684, 6.55, 11.213], [4.71, 0.629, 8.028], [7.489, 8.835, 5.459], [3.256, 1.684, 12.826], [4.408, 0.924, 6.438], [1.586, 8.143, 10.984], [3.385, 1.414, 14.438], [7.22, 0.104, 7.515], [4.307, 5.297, 12.234], [5.75, 8.758, 8.332], [9.016, 5.047, 7.553], [2.831, 7.26, 6.498], [1.474, 3.45, 11.524], [2.668, 0.044, 10.652], [1.318, 0.357, 6.434], [1.547, 7.996, 7.224], [1.517, 3.827, 9.918], [3.083, 6.323, 11.944], [1.509, 5.484, 9.949], [7.268, 7.373, 6.139], [4.265, 6.544, 6.821], [6.748, 8.358, 12.585], [5.257, 3.793, 6.833], [1.049, 0.831, 7.971], [7.44, 7.765, 11.251], [5.643, 7.14, 6.179], [7.098, 10.354, 5.903], [4.462, 1.942, 10.463], [4.096, 8.422, 10.285], [0.276, 7.023, 7.507], [0.3, 3.529, 12.693], [5.7, 5.888, 12.682], [0.294, 3.002, 9.236], [8.124, 0.929, 5.242], [9.502, 5.766, 11.318], [2.087, 4.59, 18.963], [0.418, 1.855, 22.328], [0.418, 7.11, 22.326], [5.671, 3.008, 22.749], [4.974, 6.312, 15.28], [5.897, 8.777, 17.02], [9.172, 8.26, 22.751], [9.169, 9.695, 21.222], [0.554, 6.066, 18.632], [8.531, 2.303, 15.664], [2.163, 8.257, 22.752], [7.418, 7.111, 22.331], [7.418, 0.606, 20.741], [3.917, 0.606, 20.739], [2.168, 4.444, 21.229], [5.668, 8.259, 22.758], [9.168, 5.817, 22.7], [8.912, 9.931, 18.95], [2.079, 0.561, 14.862], [2.41, 7.084, 18.34], [6.308, 10.133, 13.383], [0.044, 1.007, 15.14], [7.395, 0.793, 18.746], [0.536, 10.158, 16.873], [7.422, 3.332, 20.935], [3.918, 5.857, 20.744], [0.421, 5.848, 20.746], [8.501, 2.377, 18.463], [0.42, 3.323, 20.937], [3.918, 7.108, 22.33], [5.665, 0.568, 22.696], [2.167, 9.693, 21.221], [0.69, 4.578, 13.949], [0.418, 8.572, 20.928], [2.171, 5.815, 22.701], [5.67, 4.448, 21.225], [0.392, 5.017, 16.796], [2.192, 3.302, 17.109], [9.226, 10.029, 15.171], [5.668, 9.696, 21.227], [9.172, 4.446, 21.228], [9.182, 9.222, 17.059], [5.682, 4.742, 19.119], [9.219, 5.119, 18.948], [3.965, 5.776, 18.609], [5.742, 9.814, 19.087], [2.166, 3.005, 22.757], [2.82, 1.971, 18.267], [3.918, 3.331, 20.94], [1.32, 7.124, 15.323], [3.643, 4.782, 16.838], [4.01, 0.477, 18.635], [7.713, 7.695, 17.379], [9.167, 0.565, 22.695], [3.919, 8.579, 20.942], [0.418, 0.598, 20.743], [5.384, 7.065, 18.06], [7.256, 10.349, 16.925], [7.417, 5.858, 20.747], [0.466, 2.473, 16.545], [9.177, 3.529, 17.078], [9.168, 3.007, 22.754], [5.666, 5.817, 22.699], [2.323, 9.785, 19.086], [7.418, 1.862, 22.324], [1.936, 8.872, 17.405], [7.417, 8.579, 20.94], [2.167, 0.563, 22.693], [3.917, 1.858, 22.325], [7.262, 5.923, 18.451], [5.618, 1.678, 17.988], [0.035, 7.79, 17.791], [9.528, 4.21, 11.815], [7.565, 4.748, 16.927], [6.917, 6.727, 14.177], [4.881, 10.357, 12.111], [3.352, 2.734, 15.449], [4.451, 4.742, 15.136], [0.284, 5.874, 15.11], [6.387, 2.075, 16.001], [5.012, 0.889, 14.635], [3.927, 9.553, 17.058], [5.89, 3.923, 14.989], [6.206, 8.759, 15.024]]}, "structure_after_r2SCAN": {"cell_angstrom": [10.5, 10.5, 28.0], "elements": "O O O O O O Si O O O O Si O Si O O O O O O Si Si O O O Si O O Si Si O O Si O O O Si Si O O O Si O Si O Si O O O O O Si Si Si O O Si Si O Si O Si O Si O O O Si O O O Si O Hf Hf O O Hf O Hf Hf O O Hf O O Hf O O O O O Hf Hf Hf O O O O O O Hf O Hf O O O Hf O Hf O Hf Hf Hf O O Hf O O O O O O Hf O O O O O O O O Hf O O O Hf Hf O O Hf Hf O O O O Y O O V V Y O O O O", "tags": "011100101001001010101011100101000010110010110100011001110010010011011101122211221122222221111111222122221222111221111121211112221121122121222111111111111111", "positions_angstrom": [[5.513, 0.102, 5.555], [9.453, 0.754, 9.86], [0.282, 6.315, 12.026], [6.389, 7.082, 10.179], [1.048, 9.253, 6.318], [4.401, 6.578, 8.443], [4.33, 3.346, 9.665], [0.268, 1.223, 5.514], [6.722, 0.277, 9.935], [9.171, 1.807, 7.5], [7.974, 6.078, 5.386], [3.851, 0.858, 11.431], [6.774, 4.021, 6.364], [9.333, 6.546, 8.127], [7.881, 0.379, 12.191], [2.059, 8.61, 8.632], [9.213, 6.302, 14.712], [5.366, 3.629, 8.445], [9.352, 6.281, 9.741], [2.837, 3.448, 9.005], [5.146, 7.668, 9.347], [8.251, 4.642, 6.164], [4.468, 4.428, 10.852], [8.204, 6.463, 11.942], [3.45, 4.656, 13.486], [6.03, 10.327, 8.569], [4.247, 4.987, 6.401], [8.415, 8.878, 10.514], [10.263, 1.562, 8.652], [2.586, 9.002, 10.1], [8.074, 7.434, 7.572], [4.642, 2.486, 6.146], [9.298, 1.867, 5.88], [9.106, 3.44, 5.442], [-0.028, 1.986, 13.211], [2.879, 0.58, 6.054], [8.192, 0.026, 10.641], [1.604, 6.568, 11.13], [4.71, 0.629, 8.028], [7.489, 8.835, 5.459], [3.243, 1.629, 12.718], [4.408, 0.924, 6.438], [1.504, 8.167, 10.951], [3.332, 1.246, 14.3], [7.22, 0.104, 7.515], [4.201, 5.328, 12.158], [5.75, 8.758, 8.332], [9.016, 5.047, 7.553], [2.831, 7.26, 6.498], [1.485, 3.421, 11.448], [2.688, 0.033, 10.604], [1.318, 0.357, 6.434], [1.547, 7.996, 7.224], [1.501, 3.832, 9.859], [3.036, 6.376, 11.789], [1.436, 5.484, 9.884], [7.268, 7.373, 6.139], [4.265, 6.544, 6.821], [6.801, 8.344, 12.493], [5.257, 3.793, 6.833], [1.049, 0.831, 7.971], [7.475, 7.731, 11.175], [5.643, 7.14, 6.179], [7.098, 10.354, 5.903], [4.5, 1.925, 10.406], [4.078, 8.398, 10.291], [0.276, 7.023, 7.507], [0.261, 3.405, 12.546], [5.561, 5.895, 12.706], [0.275, 3.017, 9.189], [8.124, 0.929, 5.242], [9.472, 5.709, 11.276], [1.926, 4.353, 18.662], [0.233, 1.558, 21.987], [0.233, 6.813, 21.985], [5.486, 2.711, 22.409], [4.964, 6.338, 15.337], [5.685, 8.506, 16.757], [8.987, 7.963, 22.41], [8.984, 9.398, 20.881], [0.395, 5.84, 18.338], [8.355, 2.103, 15.349], [1.978, 7.961, 22.411], [7.233, 6.814, 21.99], [7.232, 0.309, 20.401], [3.732, 0.309, 20.399], [1.983, 4.147, 20.888], [5.484, 7.962, 22.418], [8.984, 5.52, 22.359], [8.722, 9.605, 18.633], [2.008, 0.366, 14.651], [2.228, 6.855, 18.051], [6.372, 10.102, 13.337], [-0.08, 0.754, 14.852], [7.211, 0.509, 18.418], [0.33, 9.882, 16.517], [7.236, 3.035, 20.594], [3.733, 5.56, 20.403], [0.236, 5.552, 20.406], [8.348, 2.074, 18.122], [0.235, 3.026, 20.596], [3.732, 6.811, 21.99], [5.48, 0.271, 22.355], [1.982, 9.396, 20.88], [0.624, 4.424, 13.825], [0.233, 8.276, 20.587], [1.986, 5.518, 22.36], [5.485, 4.151, 20.884], [0.278, 4.788, 16.522], [2.045, 3.088, 16.833], [9.013, 9.819, 14.833], [5.483, 9.399, 20.886], [8.987, 4.149, 20.888], [8.974, 8.942, 16.726], [5.494, 4.455, 18.769], [9.041, 4.841, 18.595], [3.812, 5.606, 18.34], [5.542, 9.541, 18.75], [1.981, 2.708, 22.417], [2.643, 1.742, 17.988], [3.734, 3.034, 20.599], [1.362, 6.978, 15.201], [3.48, 4.64, 16.568], [3.802, 0.214, 18.304], [7.517, 7.326, 16.881], [8.982, 0.268, 22.354], [3.734, 8.282, 20.601], [0.232, 0.302, 20.402], [5.284, 6.877, 17.993], [7.098, 10.041, 16.653], [7.232, 5.561, 20.406], [0.329, 2.218, 16.268], [9.062, 3.252, 16.78], [8.984, 2.71, 22.414], [5.481, 5.52, 22.358], [2.125, 9.513, 18.735], [7.234, 1.565, 21.983], [1.753, 8.597, 17.026], [7.232, 8.283, 20.599], [1.982, 0.266, 22.352], [3.732, 1.561, 21.984], [7.08, 5.619, 18.128], [5.437, 1.427, 17.751], [-0.17, 7.523, 17.476], [9.508, 4.138, 11.7], [7.325, 4.347, 16.646], [6.899, 6.718, 14.098], [4.965, 10.356, 12.023], [3.263, 2.566, 15.278], [4.339, 4.816, 14.967], [0.264, 5.757, 14.921], [6.211, 2.175, 15.858], [4.955, 0.786, 14.548], [3.734, 9.283, 16.729], [5.685, 3.897, 14.689], [6.046, 8.646, 14.789]]}, "run_times": ["melt and quench of 2 cells with the learned potential PET-MAD, 64 runs (156 atoms): 1,928 to 7,287 s each on 4 vCPUs (AMD EPYC, Intel Xeon).", "r²SCAN relaxation, 128 runs (156 atoms): 80 to 894 s each on 16 vCPUs (AMD EPYC, Intel Xeon).", "HSE06 single point, 4 runs (156 atoms): 507 to 569 s each on 16 vCPUs (AMD EPYC)."]}